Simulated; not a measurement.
{"formula": "BaZnPF", "space_group": "P4/nmm", "property": "point defect", "of": {"defect": "La on Ba's site"}, "method": {"name": "r²SCAN supercell at one k-point, searched from several starting structures in PBEsol, corrected for its size, and set against HSE06's band edges", "program": "VASP 6.6.1, with our DFT code for the band edges and the permittivity, and pydefect 0.10.1 for the correction"}, "notes": ["Charges from +1 to −1 were calculated, in a supercell of 64 atoms whose images lie 11.7 Å apart. There, at one mean-value k-point, away from Γ, VASP relaxed eight defect structures with PBEsol, and then, with r²SCAN, the best at each charge that the defect held. A relaxation stops, often at its first step in the second functional, once it is predicted to gain under 4 meV more in the first or 8 meV in the second, and that gain is counted. One that runs out of steps may have up to 50 meV left. The size correction (after Kumagai and Oba) uses a static permittivity of 12.8 to 17.4 by axis.", "Only the nearest neighbours are listed, so longer bonds may be left out."], "caution": "Some of these results are doubtful; see the notes after them.", "values": {"host_band_gap_eV": 1.23, "stable_charges": [1, 0], "further_charges_may_be_stable": true, "transition_levels": [{"charges": "+1/0", "above_valence_band_eV": 1.21, "below_conduction_band_eV": 0.01, "kind": "shallow donor"}], "formation_energy_with_fermi_level_at_valence_band_top_eV": {"+1": -1.07, "0": 0.14}, "formation_energy_with_fermi_level_in_mid_gap_eV": -0.46, "growth_for_these_energies": {"favours_the_defect": "most", "chemical_potentials_from_elements_at_0_K_eV": {"La": -2.85, "Ba": -2.54}, "in_equilibrium_with": ["solid BaZn₂P₂ (structure by analogy)", "solid LaF₃ from the Materials Project", "solid LaP from the Materials Project", "solid LaZn₁₃ from the Materials Project"]}}, "structure": {"origin_choice": 2, "cell": {"a": 4.141, "c": 9.497}, "sites": [["Ba", "2c", 0.25, 0.25, 0.3312], ["Zn", "2a", 0.75, 0.25, 0], ["P", "2c", 0.25, 0.25, 0.8531], ["F", "2b", 0.75, 0.25, 0.5]], "relaxed_in": "r²SCAN", "starting_structure": "a measured one from the Crystallography Open Database"}, "ground_state": {"method": "r²SCAN", "program": "our DFT code", "energy_above_hull_meV_per_atom": 0, "magnetic_order": "none"}, "notes_on_the_results": {"notes": ["Aligned by the mean electrostatic potential, HSE06's valence-band top lies 0.29 eV below r²SCAN's, and its conduction-band bottom 0.20 eV above r²SCAN's, whose gap is 0.74 eV with the supercell's settings. Unless it is said below, a deep level stays put while those edges move, so its depth changes by that edge's shift.", "The level (+1/0) is shallow: no deeper state of its electron was found by a search that began in PBEsol, and a hydrogen-like model with a calculated band mass of 0.26 free-electron masses binds it by roughly 0.014 eV.", "At a charge of +1, it has 4 F at 2.39 Å and 4 P at 3.34 Å, where Ba had 4 F at 2.62 Å and 4 P at 3.41 Å.", "Where La has a partly filled d or f shell, its levels are less sure, since r²SCAN misplaces such a shell. At a charge of −1 the extra electrons spread widely from each of the search's usual starting structures that settled in PBEsol, whose conduction band lies too low. So three distorted starting structures were relaxed again at a k-point where that band lies 0.69 eV higher. None gave a settled structure with those electrons localised in the gap. A DX centre isn't ruled out.", "F₂ is taken as no richer than at 1000 K and 1 bar, and all else is at 0 K. With the Fermi level less than 1.07 eV above the valence-band top its energy is below zero, so it would form until it had pushed the Fermi level back.", "The remaining notes are on the crystal's structure and ground state.", "At its size, the gap in r²SCAN is typically 20 to 40% too narrow, by our tests, and can be under half the real one."], "on_the_method": {"known_error": "Twenty donors' levels were 0.15 eV from measured ones on average, but the seven deeper than 0.1 eV were 0.4 off and the worst 1.4; formation energies were 0.5 eV off for Schottky and Frenkel pairs, nearly all in halides, and a like calculation of neutral oxygen vacancies was 0.8 eV off."}}, "run_times": {"this_property": ["Our DFT code, r²SCAN single point (8 atoms, 64 k-points): 8 s on 4 vCPUs (AMD EPYC).", "Our DFT code, HSE06 single point (8 atoms, 147 k-points): 25 s on 16 vCPUs (Intel Xeon).", "Our DFT code, r²SCAN single point with band energies (8 atoms, 147 k-points, bands at 4 k-points): 6 s on 4 vCPUs (Intel Xeon).", "Our DFT code, r²SCAN DFPT Γ-point phonons, permittivity and Born charges with their ground state (8 atoms, 256 k-points, further k-points of its own for the field's response): 48 s on 16 vCPUs (AMD EPYC).", "pydefect, finite-size charge corrections, 7 runs: 2 to 3 s each on 4 vCPUs, summing to 17 s.", "Its runs, timed or not, include those on the perfect crystal, and any on an element, but not those behind its hull of competing phases."]}}